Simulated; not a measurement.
{"formula": "CuAuZnAl", "space_group": "F-43m", "property": "Bader charges", "method": {"name": "r²SCAN, with Bader's analysis of the density", "program": "our DFT code", "known_error": "In our tests on over 100 crystals, our DFT code's and VASP's mean charges of an element differed by 0.01 e in the median, and by about 0.3 e at most, in perchlorates, where our DFT code's match a calculation with all the electrons."}, "notes": ["A Bader charge is not an oxidation state: in a salt it's usually smaller, and in an alloy it also counts how the atoms share the space.", "Our own script averages the atoms' charges, and gives any maximum of the density on a bond between two like atoms of a non-metal or metalloid to those atoms.", "Electrons between the atoms, as in an electride, count as an atom's unless the density has a maximum there.", "The values leave out spin–orbit coupling."], "structure": {"cell": {"a": 6.116}, "sites": [["Cu", "4a", 0, 0, 0], ["Au", "4b", 0.5, 0.5, 0.5], ["Zn", "4c", 0.25, 0.25, 0.25], ["Al", "4d", 0.75, 0.75, 0.75]], "relaxed_in": "r²SCAN", "starting_structure": "a calculated one from the Open Quantum Materials Database"}, "values": {"mean_charges_e": {"Cu": -0.31, "Au": -1.82, "Zn": 0.41, "Al": 1.72}, "mean_basin_volumes_Å3": {"Cu": 14.2, "Au": 24.0, "Zn": 11.7, "Al": 7.4}}, "ground_state": {"method": "r²SCAN", "program": "our DFT code", "energy_above_hull_meV_per_atom": 73, "magnetic_order": "none"}, "run_times": {"this_property": ["Our DFT code, r²SCAN single point with Bader charges (4 atoms, 15×15×15 k-mesh): 13 s on 4 vCPUs (AMD EPYC)."]}}